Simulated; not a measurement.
{"formula": "Rh4Pt3", "space_group": "Imm2", "property": "magnetic moments under pressure", "method": {"name": "r²SCAN, from cells of slightly less and more volume with the shape and atoms relaxed, at 0 K", "program": "dft", "known_error": "In our tests of r²SCAN on three strongly magnetic metals, the net moment's fall with pressure was within 12% of the measured one in two of them, but three times too small in YFe₂, and in 29 crystals whose d ln m/d ln V was 1 or more, another meta-GGA found no magnetic order in half, and typically differed by a factor of two in the rest."}, "notes": ["The values leave out spin–orbit coupling."], "caution": "The crystal's structure or ground state is in some doubt; see the notes after the results.", "structure": {"cell": {"a": 2.728, "b": 3.853, "c": 19.176}, "sites": [["Rh", "2a", 0, 0, 0], ["Rh", "2a", 0, 0, 0.1372], ["Rh", "2a", 0, 0, 0.2805], ["Rh", "2a", 0, 0, 0.5684], ["Pt", "2a", 0, 0, 0.4278], ["Pt", "2a", 0, 0, 0.7089], ["Pt", "2a", 0, 0, 0.8529]], "relaxed_in": "r²SCAN", "starting_structure": "a calculated one from the Alexandria database"}, "values": {"log_moment_slope_with_log_volume": 19.4, "hydrostatic_bulk_modulus_GPa": 270}, "ground_state": {"method": "r²SCAN", "program": "dft", "energy_above_hull_meV_per_atom": 11, "magnetic_order": "antiferromagnetic", "kind_of_order_is_decided_in_this_method": false}, "notes_on_the_results": {"notes": ["With 2% less and more volume (steps of 0.02 in ln V), and the shape and atoms relaxed, in the same magnetic order, the pressure changes by +5.71 and −5.10 GPa, which is a bulk modulus of 270 GPa. Each 1% of volume changes a by 0.31%, b by 0.35% and c by 0.33%.", "The integral of the spin density's size, which is 0.13 μB per atom, changes by −39.34% when squeezed and by +38.28% when stretched, so d ln m/d ln V is 19.40.", "The remaining notes are on the crystal's structure and ground state.", "The magnetic order is undecided, since the lowest states are too close to rank with confidence. DFT often gives a metal weak moments that the real one lacks, so this one's may not be real.", "The moments vanish in a run with spin–orbit coupling, so the magnetic order that is given may exist only without it."]}, "run_times": {"this_property": ["r²SCAN relaxation in a fixed cell, 10 runs (14 atoms, 440 k-points, spin-polarised): from 66 s to 3.5 min (both of those: 3 steps) on 16 vCPUs, summing to 18 min."]}}